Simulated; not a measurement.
{"subject": "Segregation of Cu to the coincidence interface of Ir(111) with N-terminated WC-type TaN(0001)", "series": ["Guests at the coincidence interface of Ir(111) with N-terminated WC-type TaN(0001), in which the guest changes", "Cu at the interfaces of Ir (fcc), in which the other material or the faces that meet changes"], "method": "Plane-wave PAW r²SCAN, at a cutoff of 570 eV, with no spin–orbit coupling, zero-point energy or entropy. The periodic cell has 184 sites and one guest for every 1.02 nm² of the interface, 10.9 Å from its images. Its size is fixed, and its second interface, whose atoms are held, is 12.8 Å away across the Ir. The learned potential PET-MAD proposed forms at the interface from 44 starts. r²SCAN relaxed 6 of those forms, mostly the likeliest to be lowest. The perfect crystal, in a cell of 108 sites, was searched likewise. The starts had the guest both on sites and in holes, and an atom that it replaces goes to the perfect crystal. A guest beside a vacancy wasn't tried, and a large one may lie lower there. Nor was it tried on the sites of the TaN or inside that, where it may lie lower. Relaxations ran to 0.015 eV/Å, looser than the program's default, on 4 k-points with a Gaussian smearing of 0.25 eV. Each energy is a single point on 25 k-points, at a smearing of 0.15 eV, with a search for lower electronic states, extrapolated to no smearing. In those the program solves a few k-points and interpolates to the rest, which isn't its default, and the search's trials take a coarser mesh. The other cells' meshes are about as dense. The other methods are such single points on r²SCAN's lowest structures, scaled to their own volume of Ir: PBEsol (480 eV, lengths × 0.9959) and RPBE (480 eV, lengths × 1.011). Neighbours are an element's atoms up to 1.25 times as far as its nearest. A segregation energy is a form's energy less that of the guest's lowest form in the perfect crystal, so a negative one means that the interface binds it. Whether the guest would dissolve or precipitate isn't tested.", "known_errors": "In our tests on 6 cases at interfaces, twice the area moved the lowest segregation energy by 0.04 eV on average (8% of the mean size, and at most 0.11 eV), and the change in the work of separation by 0.07 eV on average (8% of the mean size, and at most 0.18 eV). Harder searches on other potentials found a form over 0.05 eV lower, in the bulk or at the interface, in none of 20 random cases, and on the faces in 4 of 20. None of those tests had a compound wire or SiO2. ", "lab_check": "Too few measurements could be compared to pass or fail our segregation energies at interfaces. Against the only one, a loosely measured enthalpy at Al's interface with Al₂O₃, r²SCAN bound the guest too weakly, by 57% of the measured size.", "clean_interface": {"method": "r²SCAN", "surface_cells_of_wire_and_partner": [16, 13], "angle_between_their_shortest_lattice_vectors_deg": 13.9, "wire_strain_percent": 0, "partner_principal_strains_percent": [2.7, 2.7], "wire_thickness_A": 12.8, "partner_thickness_A": 10.0, "wire_atoms_in_a_full_layer": 16, "wire_atoms_added_at_the_interface": -3, "wires_outer_layers": [{"atoms": 13, "spacing_from_the_partners_first_layer_A": 1.84}], "pairs_across_the_interface": {"Ir-N": {"shortest_A": 1.97, "within_2.54_A": {"pairs_per_nm2": 12.7, "mean_A": 1.99}}, "Ir-Ta": {"shortest_A": 3.02, "within_3.73_A": {"pairs_per_nm2": 28.3, "mean_A": 3.42}}}, "work_of_separation_J_m2": 2.95, "parted_face": "The faces keep the interface's own arrangement or number of atoms, so they aren't both perfect.", "work_of_adhesion_against_a_perfect_face_J_m2": 2.29, "work_of_parting_one_layer_within_the_wire_J_m2": 4.73, "found_by": "learned potentials' searches over translations and the number of the wire's atoms, with the lowest forms relaxed in r²SCAN. The orientation and termination were chosen, and the interface was kept sharp."}, "in_the_perfect_crystal": [{"form": "in place of Ir", "r²SCAN": {"site_without_the_guest": {"neighbours": "12 Ir at a mean 2.72 Å", "Voronoi_volume_A3": 14.2}, "guest_to_neighbours_A": {"Ir": [2.71, 2.71, 2.71, 2.71, 2.71, 2.72, 2.72, 2.72, 2.72, 2.72, 2.72, 2.72]}, "guest_Voronoi_volume_A3": 14.2, "largest_move_of_the_host_A": 0.02, "guest_Bader_charge_e": 0.39}}], "at_the_interface": [{"form": "interstitial, 0.9 Å from the plane", "such_places_per_nm2": 0.98, "r²SCAN": {"nearest_site_of_the_clean_cell_A": 2.29, "guest_to_neighbours_A": {"N": [2.28, 2.44], "Ir": [2.52, 2.55, 2.61, 2.66, 2.71, 2.77, 2.8, 3.0]}, "guest_Voronoi_volume_A3": 14.1, "largest_move_of_the_host_A": 0.13, "guest_Bader_charge_e": 0.5, "segregation_energy_eV": -0.88}}, {"form": "interstitial, 1.0 Å from the plane", "such_places_per_nm2": 0.98, "r²SCAN": {"nearest_site_of_the_clean_cell_A": 2.39, "guest_to_neighbours_A": {"N": [2.36, 2.56, 2.82], "Ir": [2.56, 2.63, 2.63, 2.63, 2.64, 2.65, 2.85, 2.93]}, "guest_Voronoi_volume_A3": 14.2, "largest_move_of_the_host_A": 0.09, "guest_Bader_charge_e": 0.48, "segregation_energy_eV": -0.81}}, {"form": "interstitial, 1.0 Å from the plane", "such_places_per_nm2": 0.98, "r²SCAN": {"nearest_site_of_the_clean_cell_A": 2.47, "guest_to_neighbours_A": {"N": [2.52, 2.53, 2.63], "Ir": [2.54, 2.55, 2.56, 2.64, 2.65, 2.68, 2.88, 2.9, 2.9], "Ta": [3.04]}, "guest_Voronoi_volume_A3": 13.3, "largest_move_of_the_host_A": 0.08, "guest_Bader_charge_e": 0.45, "segregation_energy_eV": -0.73}}, {"form": "in place of Ir, 0.9 Å from the plane (the roomiest site)", "such_places_per_nm2": 0.98, "r²SCAN": {"site_without_the_guest": {"neighbours": "1 N at a mean 2.02 Å and 6 Ir at a mean 2.71 Å", "Voronoi_volume_A3": 15.9}, "guest_to_neighbours_A": {"N": [1.96], "Ir": [2.53, 2.7, 2.79, 2.87, 2.94, 2.96]}, "guest_Voronoi_volume_A3": 16.9, "largest_move_of_the_host_A": 0.06, "guest_Bader_charge_e": 0.54, "segregation_energy_eV": -0.7}}, {"form": "in place of Ir, 0.9 Å from the plane", "such_places_per_nm2": 0.98, "r²SCAN": {"site_without_the_guest": {"neighbours": "1 N at a mean 2.00 Å and 7 Ir at a mean 2.72 Å", "Voronoi_volume_A3": 15.0}, "guest_to_neighbours_A": {"N": [1.95], "Ir": [2.59, 2.64, 2.65, 2.69, 2.87, 2.93, 2.99]}, "guest_Voronoi_volume_A3": 15.3, "largest_move_of_the_host_A": 0.1, "guest_Bader_charge_e": 0.53, "segregation_energy_eV": -0.59}}, {"form": "in place of Ir, 0.9 Å from the plane", "such_places_per_nm2": 0.98, "r²SCAN": {"site_without_the_guest": {"neighbours": "1 N at a mean 1.97 Å and 7 Ir at a mean 2.69 Å", "Voronoi_volume_A3": 15.5}, "guest_to_neighbours_A": {"N": [1.94], "Ir": [2.58, 2.68, 2.69, 2.76, 2.77, 2.78, 2.8]}, "guest_Voronoi_volume_A3": 15.7, "largest_move_of_the_host_A": 0.04, "guest_Bader_charge_e": 0.55, "segregation_energy_eV": -0.48}}], "lowest_form": {"segregation_energy_eV": {"r²SCAN": -0.88, "PBEsol": -1.09, "RPBE": -0.69}, "agreement": "The methods agree on the sign. In r²SCAN, PBEsol and RPBE the interface binds the guest. They span 0.40 eV, or 37% of the largest."}, "cohesion": {"method": "The cell is parted between its two materials by 13 Å of vacuum, with a dipole correction, and relaxed. The change in the work of separation is the guest's energy on the faces less that in its lowest form at the interface (Rice and Wang's measure), so a positive one strengthens it and a negative one embrittles it. This is ideal brittle parting, with no plasticity, and it matters only as far as the guest gathers there. r²SCAN relaxed 3 of the potential's forms on the faces. The two materials stay joined at the cell's second interface.", "lab_check": "This sort missed its lab check, of the sign of a guest's effect on adhesion. With the guest in the lowest form that counted on either face, r²SCAN (in some cases r²SCAN+rVV10) had the right sign in 12 of 13 cases where it lowers a measured adhesion, and in 6 of 11 where it raises one (3 of 11 before we found values on oxides' faces unsound, and stopped counting them). With the guest kept on the wire's face those were 9 of 13 and 9 of 11. Most of the measurements are loose, and a bare face can be far more reactive than a real one.", "doubts": ["Some of these results are doubtful; see the notes after them."], "with_the_guest_on_the_face_of_the_wire": {"form": "added, in the outermost plane of the face of Ir", "r²SCAN": {"guest_to_neighbours_A": {"Ir": [2.68, 2.68, 2.7, 2.7, 2.71, 2.71, 2.74, 2.76, 2.77]}, "largest_move_of_the_host_A": 0.05, "guest_Bader_charge_e": 0.31, "change_in_work_function_eV": 0.04, "segregation_energy_eV": -2.01}, "change_in_work_of_separation_eV_per_guest": {"r²SCAN": -1.13, "PBEsol": -1.11, "RPBE": -1.2}, "at_this_coverage": {"r²SCAN": {"J_m2": -0.18, "percent_of_the_clean_work": -6.0}}, "agreement": "The methods agree on the sign. In r²SCAN, PBEsol and RPBE it lowers the work of separation of the interface. They span 0.09 eV, or 7% of the largest."}, "with_the_guest_on_the_face_of_the_other_material": {"form": "added, 1.0 Å beyond the outermost plane of the face of TaN", "r²SCAN": {"guest_to_neighbours_A": {"N": [1.99, 1.99, 1.99], "Ta": [2.73, 2.73, 2.74]}, "largest_move_of_the_host_A": 0.08, "guest_Bader_charge_e": 0.82, "change_in_work_function_eV": -0.7, "segregation_energy_eV": 0.12}, "change_in_work_of_separation_eV_per_guest": {"r²SCAN": 1.0, "PBEsol": 1.08, "RPBE": 0.86}, "at_this_coverage": {"r²SCAN": {"J_m2": 0.16, "percent_of_the_clean_work": 5.3}}, "agreement": "The methods agree on the sign. In r²SCAN, PBEsol and RPBE it raises the work of this parting, which isn't the easiest. They span 0.22 eV, or 20% of the largest."}, "notes_on_the_results": {"doubts": ["So its faces are metastable, and the value of a guest that disturbs them is unsure by up to about 0.5 eV."]}}, "structure": {"about": "The lowest form at the interface, relaxed in r²SCAN, in Å, from the guest outwards. The interface is normal to z.", "cell": [[10.875, 0.0, 0.0], [-5.437, 9.418, 0.0], [-0.442, 0.39, 22.833]], "atoms": "Cu 0.00 0.00 0.00; N 0.58 1.29 1.78; N -0.31 -1.67 1.75; Ir -1.37 -2.12 0.03; Ir 1.20 2.25 0.09; Ir 1.25 0.79 -2.14; Ir -0.13 -1.53 -2.18; Ir 2.71 -0.12 -0.02; Ir -1.47 0.88 -2.18; Ir -2.80 0.18 -0.05; Ir -1.51 2.60 0.01; N -2.42 0.48 1.89; Ta 0.96 -0.43 2.97; N 2.63 -0.83 1.83; Ta -1.10 1.73 2.98; Ir 2.57 -1.57 -2.14; Ta -1.93 -1.20 2.99; Ir -2.83 -1.47 -2.16; Ir -0.14 3.20 -2.15; N -1.47 3.43 1.81; Ta 1.83 2.47 2.99; N -3.23 -2.37 1.85; Ta 0.18 -3.31 2.96; Ir 3.89 2.32 -0.02; N 3.58 2.02 1.92; Ir 1.16 -3.86 -2.13; Ir 3.95 0.80 -2.19; Ir 1.21 -0.74 -4.37; Ir 2.53 3.18 -2.15; N 1.87 -3.85 1.81; Ir -1.56 -3.83 -2.13; Ir -4.08 -2.25 0.04; Ir -0.13 1.62 -4.37; N 0.57 1.25 4.46; Ir -0.35 -4.66 0.00; Ir -1.51 -0.73 -4.38; N 1.42 4.18 1.78; N -0.26 -1.65 4.46; Ir 4.11 -2.48 0.02; Ir -2.87 3.22 -2.16; Ir -4.21 0.86 -2.20; Ir -4.28 2.45 -0.04; Ta 3.89 0.29 3.04; Ta 3.08 -2.58 2.95; N -0.98 -4.61 1.89; N -2.34 0.52 4.49; Ta -4.01 1.00 3.06; Ir 2.38 -4.59 0.03; Ir 2.34 4.67 0.04; N 2.65 -0.91 4.48; Ir 2.57 1.61 -4.37; Ir -0.15 -3.08 -4.38; Ir 5.37 0.03 -0.04; Ir -2.86 1.63 -4.39; N -4.42 2.66 1.93; Ta -0.24 4.64 2.97; N -5.31 -0.13 1.93; Ta -2.75 -4.08 2.98; N -1.51 3.43 4.47; Ta -3.15 3.91 2.99; Ir 3.91 -3.90 -2.14; Ir 2.56 -3.09 -4.37; Ir 5.30 -1.56 -2.17; N 4.73 -3.10 1.80; Ir 3.93 -0.74 -4.39; Ta 0.99 -0.43 5.88; N -3.18 -2.39 4.46; Ir 1.21 3.98 -4.37; N 3.49 1.98 4.52; Ir -2.88 -3.08 -4.37; Ir -1.50 3.98 -4.37; Ir -4.22 -0.73 -4.39; N 1.84 -3.80 4.46; Ta -1.09 1.74 5.88; N 1.42 4.14 4.46; Ta -1.92 -1.17 5.87; N -1.09 -4.55 4.49; Ir -0.14 0.06 -6.58; Ta 1.83 2.46 5.89; Ta 0.16 -3.33 5.87; Ir -5.63 3.20 -2.18; N -4.43 2.71 4.52; N -5.28 -0.20 4.50; Ta 5.98 -1.90 2.98; Ir 1.22 -2.31 -6.58; Ta 3.92 0.29 5.90; Ir 2.57 0.05 -6.61; Ta 3.08 -2.60 5.86; Ir 1.22 2.41 -6.61; Ir -1.52 -2.29 -6.59; Ir -1.49 2.40 -6.62; Ir -2.86 0.06 -6.60; Ta -4.01 1.01 5.89; N 4.76 -3.08 4.45; Ir -4.23 3.99 -4.37; Ir -5.58 1.63 -4.40; N 0.58 1.26 7.31; N -0.25 -1.65 7.28; Ta -0.26 4.64 5.85; Ir 5.29 -3.10 -4.38; Ta -6.10 3.19 3.07; N -2.33 0.54 7.27; Ta -2.76 -4.07 5.87; Ta -3.18 3.92 5.88; N 2.66 -0.91 7.28; Ir 6.62 -3.87 -2.15; Ir 3.93 -2.32 -6.61; Ir 3.92 2.41 -6.59; Ir -0.15 -4.64 -6.59; Ir -4.23 2.41 -6.58; N -1.51 3.44 7.27; N -3.18 -2.38 7.25; N 3.52 1.97 7.32; N 1.82 -3.80 7.26; Ir 5.27 0.04 -6.60; N 1.41 4.13 7.27; Ir 2.58 -4.67 -6.61; Ta 6.02 -1.89 5.86; N -1.09 -4.55 7.28; Ta 0.99 -0.43 8.80; Ir 1.22 0.84 -8.81; Ir -0.17 -1.49 -8.81; N -4.42 2.71 7.29; N -5.27 -0.19 7.27; Ta -1.10 1.76 8.77; Ir -1.52 0.84 -8.85; Ta -1.91 -1.20 8.74; Ta -6.11 3.18 5.91; Ir -6.95 3.99 -4.38; N 4.75 -3.08 7.24; Ta 1.83 2.45 8.79; Ir 2.56 -1.56 -8.82; Ta 0.15 -3.36 8.76; Ir -0.11 3.17 -8.84; Ir -2.89 -1.49 -8.83; Ta 3.08 -2.57 8.74; Ta 3.96 0.31 8.79; Ir 6.64 -2.31 -6.61; Ta -3.98 1.02 8.75; Ir 5.30 -4.67 -6.61; Ir 1.21 -3.86 -8.79; Ir 3.92 0.82 -8.81; Ir -1.50 -3.82 -8.81; Ir 2.60 3.22 -8.82; Ir -2.85 3.16 -8.78; Ir -4.28 0.83 -8.80; Ta -0.28 4.65 8.72; Ta -2.78 -4.09 8.73; N -0.29 -1.74 9.92; N 0.51 1.30 9.98; Ta -3.20 3.94 8.75; N -2.30 0.44 9.89; N 2.73 -0.87 9.91; Ir 5.26 -1.54 -8.83; Ir 3.94 -3.91 -8.83; N -3.21 -2.43 9.85; N -1.54 3.57 9.91; N 1.84 -3.72 9.92; Ta 6.03 -1.88 8.71; N 1.33 4.18 9.87; N 3.56 1.98 10.02; Ir -5.60 3.20 -8.78; Ir 1.20 -0.72 -10.94; N -5.15 -0.23 9.87; Ta -6.08 3.16 8.79; N -4.30 2.66 9.96; Ir -1.60 -0.60 -11.06; Ir -0.04 1.58 -11.12; N 4.77 -3.02 9.85; Ir 8.00 -4.65 -6.61; Ir 2.61 1.60 -10.99; Ir -0.12 -2.96 -11.08; Ir -3.05 1.66 -11.00; Ir 6.66 -3.87 -8.84; Ir -1.43 3.82 -11.01; Ir 3.84 -0.84 -11.07; Ir -2.86 -3.02 -11.00; Ir 1.32 3.96 -11.02; Ir 2.58 -3.25 -11.05; Ir -4.34 -0.72 -10.99; Ir -4.22 3.98 -10.86; Ir -5.70 1.64 -11.02; Ir 5.29 -3.17 -11.00; N -6.64 4.80 9.92; Ir -6.84 4.10 -10.98"}, "run_times": ["relaxations with the learned potential PET-MAD, which propose the guest's sites, 3 runs (108 to 184 atoms): 157 to 177 s each on 16 vCPUs (AMD EPYC, Intel Xeon).", "r²SCAN relaxation, 3 runs (108 to 109 atoms): 135 to 273 s each on 8 vCPUs (AMD EPYC).", "r²SCAN single point, with a search for lower electronic states, in the DFT code, 8 runs (108 to 185 atoms): 302 to 5,177 s each on 16 vCPUs (AMD EPYC, Intel Xeon).", "r²SCAN single point, with a search for lower electronic states, in the DFT code, 2 runs (108 to 184 atoms): 42 to 321 s each on one H200.", "PBEsol stresses of the perfect crystal, for its lattice, in the DFT code (1 atoms): 5 s on 16 vCPUs (AMD EPYC).", "PBEsol single point, with a search for lower electronic states, in the DFT code, 2 runs (108 to 185 atoms): 203 to 1,877 s each on 16 vCPUs (AMD EPYC, Intel Xeon).", "PBEsol single point, with a search for lower electronic states, in the DFT code, 3 runs (108 to 184 atoms): 21 to 45 s each on one H200.", "RPBE stresses of the perfect crystal, for its lattice, in the DFT code (1 atoms): 5 s on 16 vCPUs (AMD EPYC).", "RPBE single point, with a search for lower electronic states, in the DFT code, 2 runs (108 to 185 atoms): 273 to 3,941 s each on 16 vCPUs (Intel Xeon).", "RPBE single point, with a search for lower electronic states, in the DFT code, 3 runs (108 to 184 atoms): 22 to 53 s each on one H200.", "r²SCAN relaxation, 11 runs (184 to 185 atoms): 413 to 1,102 s each on 16 vCPUs (AMD EPYC, AMD EPYC 9755, Intel Xeon).", "r²SCAN relaxation (184 atoms): 28 s on one H200.", "r²SCAN relaxation (184 atoms): 28 s on one H100.", "r²SCAN single point, with a search for lower electronic states, in the DFT code, 3 runs (185 atoms): 377 to 527 s each on one H100.", "PBEsol single point, with a search for lower electronic states, in the DFT code, 3 runs (185 atoms): 54 to 70 s each on one H100.", "RPBE single point, with a search for lower electronic states, in the DFT code, 3 runs (185 atoms): 64 to 80 s each on one H100."]}